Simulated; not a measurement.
{"formula": "C11H11N5O7", "space_group": "P-1", "property": "refractive index and optical absorption", "method": {"name": "r²SCAN+rVV10 by independent particles, moved to HSE06's gap, without excitons, local fields, phonons or spin–orbit coupling", "program": "dft", "known_error": "In our tests on three crystals of molecules or rare-gas atoms the refractive index was 6 to 9% too high, partly because their relaxed cells are denser than the measured ones."}, "notes": ["Local fields, which are strong in a molecule or a molecular ion, would lower the index most along its bonds, and can halve the birefringence, though they hardly changed a carbonate's.", "The onsets rest on HSE06's gap, which is too narrow in such crystals, and leave out excitons, which lower a real edge and so take back much of that error, or reverse it. In our two tests, that gap lay 0.3 and 0.4 eV above the measured edge of absorption.", "Coordinates of k are in the reciprocal axes of the conventional cell."], "caution": "The crystal's structure or ground state is in some doubt; see the notes after the results.", "structure": {"cell": {"a": 6.921, "b": 9.456, "c": 10.212, "alpha": 79.78, "beta": 81.69, "gamma": 85.36}, "sites": [["C", "2i", 0.0343, 0.4469, 0.3627], ["C", "2i", 0.0607, 0.2809, 0.1986], ["C", "2i", 0.1271, 0.1651, 0.9962], ["C", "2i", 0.2012, 0.4866, 0.1237], ["C", "2i", 0.2287, 0.4075, 0.0226], ["C", "2i", 0.2379, 0.9619, 0.4628], ["C", "2i", 0.2754, 0.0951, 0.5077], ["C", "2i", 0.3352, 0.955, 0.3259], ["C", "2i", 0.3927, 0.1981, 0.4313], ["C", "2i", 0.4463, 0.0607, 0.2489], ["C", "2i", 0.4764, 0.1812, 0.3028], ["H", "2i", 0.0071, 0.1914, 0.9361], ["H", "2i", 0.0154, 0.805, 0.7347], ["H", "2i", 0.0474, 0.6391, 0.5738], ["H", "2i", 0.0571, 0.4538, 0.6501], ["H", "2i", 0.1021, 0.0654, 0.0663], ["H", "2i", 0.1633, 0.4654, 0.4056], ["H", "2i", 0.2637, 0.1544, 0.9303], ["H", "2i", 0.2472, 0.5916, 0.1285], ["H", "2i", 0.2996, 0.432, 0.9208], ["H", "2i", 0.4227, 0.2908, 0.472], ["H", "2i", 0.5137, 0.0497, 0.1485], ["O", "2i", 0.0997, 0.0317, 0.7183], ["O", "2i", 0.1361, 0.867, 0.5299], ["O", "2i", 0.2249, 0.2396, 0.6696], ["O", "2i", 0.2848, 0.7146, 0.3407], ["O", "2i", 0.3431, 0.8422, 0.1426], ["O", "2i", 0.324, 0.73, 0.8877], ["O", "2i", 0.3814, 0.6024, 0.7275], ["N", "2i", 0.0964, 0.4052, 0.2319], ["N", "2i", 0.1409, 0.2799, 0.0718], ["N", "2i", 0.194, 0.1234, 0.6393], ["N", "2i", 0.319, 0.829, 0.2665], ["N", "2i", 0.4022, 0.7103, 0.7755]], "relaxed_in": "r²SCAN+rVV10", "starting_structure": "a measured one from the Crystallography Open Database"}, "values": {"refractive_index_at_long_wavelengths": 1.87, "electronic_permittivity": 3.51, "refractive_index_at_589_nm": 2.03, "refractive_index_at_589_nm_by_polarisation": {"at 33° from a": 1.51, "at 40° from c": 2.16, "at 56° from b": 2.33}, "birefringence_at_long_wavelengths": 0.618, "birefringence_at_589_nm": 0.824, "abbe_number": null, "onset_of_direct_absorption_at_1_per_μm_eV": 2.71, "onset_above_band_gap_eV": 0.12, "onset_of_direct_absorption_at_10_per_μm_eV": 2.8, "direct_absorption_at_589_nm_per_μm": 0, "efficiency_of_an_ideal_solar_cell_0.5_μm_thick_by_direct_absorption_percent": 8.3}, "ground_state": {"method": "r²SCAN+rVV10", "program": "dft", "energy_above_hull_meV_per_atom": 494, "magnetic_order": "none"}, "notes_on_the_results": {"notes": ["Every transition is moved up by 0.69 eV, which makes the least direct gap 2.67 eV, as in HSE06. The band gap in HSE06 is 2.58 eV, and without phonons nothing is absorbed between the two.", "The transition across r²SCAN+rVV10's least direct gap, at the zone-boundary point k = (0.5, 0, 0), is forbidden or nearly so: its Kane energy 2|p|²/m is under 0.01 eV. The first transition at that point whose mean Kane energy is 1 eV or more lies 2.61 eV higher.", "Some polarisation reaches 1 per μm at 2.68 eV, and at 3.58 eV all of them do, a spread of 0.90 eV. The first polarisation lies at 35° from c and the last at 34° from a, 81° apart.", "Up to 10 eV, the mean ε₂, smoothed by 0.1 eV, has 6 peaks, of which the lowest in energy and the most prominent are 4.1 at 3.2 eV, 3.2 at 5.3 eV, 2.3 at 6.0 eV and 2.3 at 6.9 eV.", "The mean index rises by 0.2376 from 656 to 486 nm, for an Abbe number of 4.3, which doesn't count, since the crystal absorbs at or near those wavelengths.", "Sunlight (AM1.5G) offers 5.3 mA/cm² above the band gap of 2.58 eV, of which a film 500 nm thick on a mirror, with no reflection at its front, absorbs 4.0 by direct transitions. With only the radiative loss of a perfect absorber with that gap, a film's efficiency would be 8.3%.", "The remaining notes are on the crystal's structure and ground state.", "Its volume ends 6% smaller than in the measured structure from which it began. The calculation leaves out thermal and zero-point expansion.", "In our tests on crystals of molecules, so narrow a gap in r²SCAN+rVV10 was typically 25 to 40% narrower than HSE06's, which may itself be too narrow."]}, "run_times": {"this_property": ["HSE06 single point with band energies (68 atoms, 18 k-points, bands at 6 k-points): 71 s on 32 vCPUs (Intel Xeon).", "r²SCAN+rVV10 single point with independent-particle optics (68 atoms, 36 k-points, 282 bands, k·p interpolation between the k-points): 3.1 min on 16 vCPUs (Intel Xeon).", "r²SCAN+rVV10 single point with independent-particle optics (68 atoms, 36 k-points, 1 k-point for the optics, 87 empty bands): 43 s on 16 vCPUs (Intel Xeon).", "Together these used 1.7 vCPU-hours."]}}